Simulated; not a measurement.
{"formula": "Fe2TeO6", "space_group": "P4_2/mnm", "property": "lattice thermal conductivity", "of": {"temperature_K": 300}, "method": {"name": "the phonons' Boltzmann equation with three-phonon, four-phonon and isotope scattering but none by spins, and wave-like tunnelling between branches, on forces from r²SCAN+U", "program": "The DFT code, phono3py 4.13 and FourPhonon 1.3, with our own scripts for the force constants", "known_error": "In our test of r²SCAN near 300 K on 44 crystals that are bonded in three dimensions, it lay typically 13% above single crystals' measured values and 50% above polycrystals', and one in ten was off by a factor of 2. None of those was a metal or a magnet, or held hydrogen."}, "notes": ["The crystal is taken as perfectly ordered, and any mixing of its elements on one kind of site, as in a solid solution, would usually lower the conductivity, and greatly if their masses differ widely.", "The conductivity is a mean over directions, for the perfect lattice as it is at 0 K, whether or not that survives to this temperature.", "The force constants were fitted to the forces in 66 randomly displaced supercells, with Born charges found by perturbation theory with PBEsol+U, on the crystal as relaxed in that, with a U of 3.5 eV on Fe.", "The forces are those of the antiferromagnetic state that was calculated, at 0 K. Heat that the spins carry is left out, and so is their scattering of phonons. That scattering would lower the lattice's part, above all where the spins are disordered. In our test at 300 K, MnF₂, MnO and MnTe, and NiO and Fe₂O₃ with a U, came out at 0.7 to 1.4 times their measured conductivities, but Cr₂O₃ at 3.4 times.", "The strongest bonds set the cubic forces' share, which says little of a loosely held atom.", "The carriers' medians are weighted by the heat that each mode carries, and that of the free path needn't be the product of the other two. These medians follow whichever modes still carry the heat, so more scattering can raise them.", "Branches are counted from the lowest at each wavevector.", "The phonons' mesh has 405 wavevectors, and a listed mode's share of the heat is that of all its equivalent wavevectors together. The modes nearest Γ also stand for the longer waves that the mesh misses, so their shares, and those of the lowest frequencies, depend on the mesh.", "Tunnelling between branches is in the conductivity, and is left out of the shares of the heat and of the medians.", "The grains' walls are taken to scatter every phonon. The values by axis within one grain have the bulk crystal's tunnelling.", "An element's sites are numbered in the order in which the structure lists them.", "The heat capacity and the diffusivity too are the vibrations' alone.", "Wavevectors q are in the reciprocal axes of the conventional cell.", "The values leave out spin–orbit coupling.", "The remaining notes are on the crystal's structure and ground state.", "In our tests on oxides, the gap in r²SCAN with a U missed measured ones by 0.5 eV on average, and was about as often too wide as too narrow.", "r²SCAN+U can choose the wrong magnetic order, or give one to a crystal that really has none."], "structure": {"cell": {"a": 4.618, "c": 9.126}, "sites": [["Fe", "4e", 0, 0, 0.3348], ["Te", "2a", 0, 0, 0], ["O", "4f", 0.2961, 0.2961, 0], ["O", "8j", 0.3077, 0.3077, 0.3396]], "relaxed_in": "r²SCAN+U (U = 2.5 eV on Fe)", "starting_structure": "a measured one from the Crystallography Open Database"}, "values": {"conductivity_W_per_m_K": 19, "conductivity_by_axis_W_per_m_K": {"a": 18, "b": 18, "c": 20}, "isotopically_pure_conductivity_W_per_m_K": 19, "conductivity_in_100_nm_grains_W_per_m_K": 10, "conductivity_by_axis_within_one_100_nm_grain_W_per_m_K": {"a": 11, "b": 11, "c": 10}, "frequency_below_which_heat_is_carried_in_100_nm_grains_cm-1": {"50%": 118, "90%": 269}, "percent_of_heat_by_the_lowest_three_branches_in_100_nm_grains": 57, "lattice_thermal_diffusivity_mm2_per_s": 6.6, "isochoric_heat_capacity_MJ_per_m3_K": 2.83, "heat_carriers": {"median_free_path_nm": 63, "median_speed_km_per_s": 3.9, "median_lifetime_ps": 15, "percent_of_heat_capacity_that_carries_half_the_heat": 1.0}, "frequency_below_which_heat_is_carried_cm-1": {"50%": 88, "90%": 201}, "percent_of_heat_by_frequency_cm-1": {"0 to 50": 20, "50 to 100": 38, "100 to 150": 24, "150 to 200": 8, "200 to 250": 3, "250 to 300": 3, "over 300": 4}, "percent_of_heat_by_branch": {"1": 33, "2": 20, "3": 20, "4": 5, "5": 5, "6": 1, "7 to 54": 17}, "modes_that_carry_the_most_heat": [{"branch": 3, "at": "q = (1/9, 0, 1/5)", "equivalent_wavevectors": 8, "frequency_cm-1": 83, "speed_km_per_s": 7.6, "lifetime_ps": 23, "percent_of_heat": 4.8}, {"branch": 1, "at": "q = (1/9, 0, 0)", "equivalent_wavevectors": 4, "frequency_cm-1": 34, "speed_km_per_s": 4.1, "lifetime_ps": 110, "percent_of_heat": 4.3}, {"branch": 3, "at": "q = (0, 0, 1/5)", "equivalent_wavevectors": 2, "frequency_cm-1": 62, "speed_km_per_s": 8.3, "lifetime_ps": 58, "percent_of_heat": 3.9}, {"branch": 3, "at": "q = (1/9, 0, 0)", "equivalent_wavevectors": 4, "frequency_cm-1": 54, "speed_km_per_s": 6.7, "lifetime_ps": 33, "percent_of_heat": 3.2}, {"branch": 1, "at": "q = (1/9, 1/9, 1/5)", "equivalent_wavevectors": 8, "frequency_cm-1": 45, "speed_km_per_s": 3.4, "lifetime_ps": 73, "percent_of_heat": 2.8}, {"branch": 1, "at": "q = (1/9, 0, 1/5)", "equivalent_wavevectors": 8, "frequency_cm-1": 43, "speed_km_per_s": 3.9, "lifetime_ps": 48, "percent_of_heat": 2.6}, {"branch": 1, "at": "q = (0, 0, 1/5)", "equivalent_wavevectors": 2, "frequency_cm-1": 30, "speed_km_per_s": 4.1, "lifetime_ps": 140, "percent_of_heat": 2.4}, {"branch": 2, "at": "q = (0, 0, 1/5)", "equivalent_wavevectors": 2, "frequency_cm-1": 30, "speed_km_per_s": 4.1, "lifetime_ps": 140, "percent_of_heat": 2.4}], "heat_capacity_weighted_anharmonic_linewidth_percent_of_frequency": 1.3, "cubic_forces_at_classical_thermal_displacements_percent_of_harmonic": 13, "four_phonon_percent_of_heat_carrying_phonons_scattering": 3, "tunnelling_percent_of_conductivity": 2}, "ground_state": {"method": "r²SCAN+U", "program": "dft", "energy_above_hull_meV_per_atom": 0, "magnetic_order": "antiferromagnetic"}, "notes_on_the_results": {"notes": ["The conductivity would be 3% higher without four-phonon scattering, and 1% higher in the relaxation-time approximation.", "Our own correction for the longest sound waves, which phono3py's mesh samples poorly, gives 14% of the conductivity.", "Tunnelling isn't calculated again for the mean values without four-phonon scattering, with one isotope of each element and in grains, but is held at 0.41 W/(m K).", "By the fitted force constants, the lowest optical mode at Γ is 118 cm⁻¹, moving the atoms mostly perpendicular to c, with 61% of its kinetic energy on Te, 26% on Fe and 13% on O; and the lowest mode of the waves that double the cell, at Z, is 72 cm⁻¹, moving the atoms mostly perpendicular to c, with 40% of its kinetic energy on Te, 37% on Fe and 23% on O (15% on O2).", "A separate calculation of its harmonic spectrum, by frozen waves, found no imaginary mode at its own wavevectors."]}, "run_times": {"this_property": ["Drawing of randomly displaced supercells: 2 s on 4 vCPUs (Intel Xeon).", "r²SCAN+U single point, 70 runs (spin-polarised): from 12 s (54 atoms, 2×2×2 k-mesh) to 49 s (90 atoms, 6 k-points) on 16 vCPUs (AMD EPYC), summing to 30 min.", "PBEsol+U single point, 2 runs (18 atoms, spin-polarised): 22 s (75 k-points) and 47 s (192 k-points) on 4 vCPUs (AMD EPYC).", "PBEsol+U relaxation (18 atoms, 75 k-points, spin-polarised, 5 steps): 40 s on 4 vCPUs (AMD EPYC).", "PBEsol+U single point with band energies (18 atoms, 192 k-points, bands at 59 k-points, spin-polarised): 18 s on 16 vCPUs (AMD EPYC).", "PBEsol+U single point with band energies (18 atoms, 192 k-points, bands at 14 k-points, spin-polarised): 55 s on 4 vCPUs (AMD EPYC).", "PBEsol+U DFPT permittivity and Born charges with their ground state (18 atoms, 72 k-points, 576-point k-mesh for the field's response in a reduced basis, spin-polarised): 6.1 min on 16 vCPUs (AMD EPYC).", "phono3py and FourPhonon, phonon Boltzmann transport with three-phonon scattering and randomly sampled four-phonon processes, after a fit of force constants to given forces (18 atoms, 405 three-phonon q-points): 3.1 min on 16 vCPUs (AMD EPYC).", "Together these used 11 vCPU-hours."]}}